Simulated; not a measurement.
{"formula": "Ag2CdSiSe2S2", "space_group": "C2", "property": "surface energy and band edges", "of": {"face": "(1 0 0)", "termination": "half a plane of Ag, with Se at 1.53 Å beneath it as cut"}, "method": {"name": "r²SCAN on a slab, with HSE06 for the band edges that are marked so", "program": "dft", "known_error": "In our tests on ten faces, ionisation energies were on average 0.4 eV off in HSE06 and 0.8 in r²SCAN, and up to 1.1 and 1.7 too low (MgO), and seven faces' affinities 0.3 and 0.4 eV off on average, and up to 0.9 and 1.2; the surface energy is untested."}, "notes": ["The cut leaves half of one plane on each side, and a face that ends in a whole plane can have very different values.", "The cut breaks 6.2 Ag–S (2.52 Å) and 6.2 Ag–Se (2.68 Å) bonds per nm², for the two new faces together.", "The slab is bare and stoichiometric. A learned potential (PET-OMat) chose its cut and starting positions, from which r²SCAN relaxed it, with its middle held. A reconstruction may have been missed.", "The remaining notes are on the crystal's structure and ground state.", "r²SCAN puts Cu's and Ag's filled d levels too high, so such a compound's gap is typically 0.6 to 1.1 eV too narrow, and can close."], "caution": "Some of these results are doubtful; see the notes after them.", "values": {"surface_energy_J_per_m2": 0.28, "ionisation_energy_eV": 5.14, "electron_affinity_eV": 4.04, "ionisation_energy_hse06_eV": 5.52, "electron_affinity_hse06_eV": 3.8, "gap_at_face_eV": 1.1, "tensile_surface_stress_averaged_over_directions_N_per_m": -0.1, "outer_atoms_move_out_from_slab_middle_A": {"Ag": -1.18}}, "structure": {"cell": {"a": 13.061, "b": 5.675, "c": 5.685, "beta": 115.06}, "sites": [["Ag", "4c", 0.2498, 0, 0.2875], ["Cd", "2a", 0, 0.5184, 0], ["Si", "2b", 0, 0.0255, 0.5], ["Se", "4c", 0.1207, 0.7959, 0.8344], ["S", "4c", 0.1065, 0.2337, 0.3819]], "relaxed_in": "r²SCAN", "starting_structure": "a calculated one from the Open Quantum Materials Database", "slab": {"atoms": 32, "thickness_A": 23.7, "surface_cell": {"a": 5.68, "b": 5.68, "gamma": 90.0}}}, "ground_state": {"method": "r²SCAN", "program": "dft", "energy_above_hull_meV_per_atom": 33, "magnetic_order": "none"}, "notes_on_the_results": {"notes": ["Relaxing moves Ag atoms by up to 1.2 Å, so the values are of a face that has rearranged, and may no longer end as it was cut."]}, "run_times": {"this_property": ["The learned potential PET-OMat, first guess at the structure, which DFT may not use (8 atoms): 6 s on 4 vCPUs (AMD EPYC).", "The learned potential PET-OMat, screening and relaxations of candidate slabs, 3 runs (at most 128 atoms): from 76 s (1 face) to 6.5 min (15 faces) on 16 vCPUs, summing to 9.3 min.", "r²SCAN relaxation in a fixed cell (24 atoms, 9 k-points, cell with vacuum, 5 steps): 47 s on 4 vCPUs (Intel Xeon Platinum 8488C).", "r²SCAN relaxation in a fixed cell, 9 runs (cell with vacuum): from 33 s (32 atoms, 9 k-points, 5 steps) to 3.6 min (64 atoms, 6 k-points, 10 steps) on 16 vCPUs (Intel Xeon), summing to 16 min.", "r²SCAN single point, 7 runs: from 23 s (16 atoms, 30 k-points) to 60 s (48 atoms, 3 k-points, cell with vacuum) on 4 vCPUs (Intel Xeon), summing to 4.1 min.", "r²SCAN single point, 19 runs: from 15 s (48 atoms, 4 k-points, cell with vacuum) to 3.7 min (64 atoms, 40 k-points, cell with vacuum) on 16 vCPUs (Intel Xeon), summing to 24 min.", "r²SCAN single point with band energies, 5 runs (cell with vacuum): from 1.7 min (32 atoms, 16 k-points, bands at 28 k-points) to 4.2 min (64 atoms, 8 k-points, bands at 18 k-points) on 16 vCPUs (Intel Xeon), summing to 12 min.", "r²SCAN single point with band energies, 2 runs (8 atoms, bands at 1 k-point): 11 s (48 k-points) and 14 s (75 k-points) on 4 vCPUs (Intel Xeon).", "HSE06 single point with band energies (8 atoms, 75 k-points, bands at 2 k-points): 58 s on 16 vCPUs (Intel Xeon).", "HSE06 single point, 4 runs (cell with vacuum): from 67 s (24 atoms, 9 k-points) to 1.9 min (48 atoms, 4 k-points) on 16 vCPUs (Intel Xeon), summing to 6.7 min.", "Together these used 19 vCPU-hours.", "These runs were for 5 cuts of its faces together."]}}